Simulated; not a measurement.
{"formula": "AgMnIrO6", "space_group": "P-31c", "property": "relaxed structure and formation energy", "method": {"name": "r²SCAN", "program": "Our DFT code, and our DFT code for spin–orbit coupling, in r²SCAN's locally collinear form", "known_error": "On oxides and halides in our tests, it missed measured formation enthalpies by 0.07 eV per atom and volumes by 1% on average. Its competing phases and elements may have used any of our builds. Put on one zero, their energies agreed within 0.13 meV per atom in nine of ten, but about one magnetic run in fifty ended in another state."}, "notes": ["A learned potential took the relaxation's first steps, and DFT finished it. No distortion of lower symmetry was looked for, except any that an order of spins or orbitals brings, so the crystal may be unstable against one.", "The values with spin–orbit coupling rest on a further run, with no atom moved and the spins started along c. All the others leave it out. In our tests on six compounds, our DFT code and VASP differed by 0.01 eV per atom on average in the coupling's effect on the formation energy.", "The hull is built from a list of measured and predicted phases of these elements, in the same method. Most of those were relaxed by a learned potential and then loosely by DFT, which in a few left the potential's cell as it was.", "In our tests the cohesive energies of 22 transition metals missed by 0.4 eV per atom on average, and a compound carries its elements' errors in proportion.", "The states at the Fermi level are averaged over about 0.1 eV.", "Our list of phases has no other structure of this formula, so none was compared.", "Without a U, r²SCAN can turn an insulating oxide or halide with moments into a metal.", "The magnetic orders were compared without spin–orbit coupling, which is strong on Ir, and can change which is lowest.", "r²SCAN can give a metal moments that are too large, or that the real one lacks, and can choose the wrong order."], "caution": "Some of these results are doubtful; see the notes after them.", "structure": {"cell": {"a": 5.036, "c": 9.296}, "sites": [["Ag", "2b", 0, 0, 0], ["Mn", "2c", "1/3", "2/3", 0.25], ["Ir", "2d", "2/3", "1/3", 0.25], ["O", "12i", 0.0045, 0.3756, 0.1381]], "relaxed_in": "r²SCAN", "before_relaxation": {"source": "a calculated one from the Alexandria database", "space_group": "P-31c", "cell": {"a": 5.123, "c": 9.47}, "sites": [["Ag", "2b", 0, 0, 0], ["Mn", "2c", "1/3", "2/3", 0.25], ["Ir", "2d", "2/3", "1/3", 0.25], ["O", "12i", 0.0008, 0.3717, 0.1379]]}}, "values": {"formation_energy_eV_per_atom": -0.987, "energy_above_hull_meV_per_atom": 50, "cohesive_energy_eV_per_atom": 4.35, "band_gap_eV": 0.0, "states_at_fermi_level_per_eV_per_atom": 0.26, "unenhanced_sommerfeld_coefficient_mJ_per_K2_per_mol_of_atoms": 0.62, "density_g_per_cm3": 7.34, "volume_Å3_per_atom": 11.34, "magnetic_order": "ferrimagnetic", "kind_of_order_is_decided_in_this_method": false, "net_moment_μB_per_formula_unit": 0.98, "formation_energy_with_spin_orbit_eV_per_atom": -0.998, "band_gap_with_spin_orbit_eV": 0.0, "states_at_fermi_level_with_spin_orbit_per_eV_per_atom": 0.29, "dimensions_of_bonding": 3, "is_polar": false, "nearest_neighbours_Å": {"Mn–O": 1.88, "Ir–O": 1.91, "Ag–O": 2.28}, "neighbours": {"Ag": "6 O at 2.28 Å [AgO₆ octahedron]", "Mn": "6 O at 1.88 Å [MnO₆ octahedron, angles 81 to 95°]", "Ir": "6 O at 1.91 Å [IrO₆ octahedron, angles 79 to 95°]", "O": "1 Mn at 1.88 Å, 1 Ir at 1.91 Å (Mn–O–Ir 100°) and 1 Ag at 2.28 Å"}, "shortest_distances_of_other_pairs_Å": {"Mn–Ir": 2.91, "Ag–Mn": 3.72, "Ag–Ir": 3.72}, "lowest_mixture_of_other_formulas": [{"formula": "Ag2Ir2O7", "space_group": "Fd-3m", "share_of_atoms": 0.611, "formation_energy_eV_per_atom": -0.6, "structure_is_from": "Alexandria"}, {"formula": "MnO2", "space_group": "P4_2/mnm", "share_of_atoms": 0.333, "formation_energy_eV_per_atom": -2.008, "structure_is_from": "the Materials Project"}, {"formula": "O2", "space_group": "C2/m", "share_of_atoms": 0.056, "formation_energy_eV_per_atom": -0.028, "structure_is_from": "the Materials Project"}], "energy_above_that_mixture_meV_per_atom": 50}, "notes_on_the_results": {"notes": ["Through its 6 O, Ag shares corners with 6 Mn and 6 Ir. Through its 6 O, Mn shares edges with 3 Ir, and corners with 6 Ag. Through its 6 O, Ir shares edges with 3 Mn, and corners with 6 Ag.", "The formation energy is relative to fcc Ag, antiferromagnetic δ-Mn (lower in r²SCAN than its usual form), fcc Ir and O₂ molecules.", "The magnetic order is undecided, since the lowest states are too close to rank with confidence.", "The Ir ions lie on a symmetry axis and, by a rough count from the net moment, may have their d level partly filled. Uniform strains that split it led to no clearly lower state, but no run started from a Jahn–Teller distortion that alternates from ion to ion. So r²SCAN could have missed a gap that needs such a distortion, or an order of the orbitals or charges.", "It has no gap, as the valence and conduction bands overlap, by at least 0.31 eV.", "With spin–orbit coupling it has no gap, as the valence and conduction bands, of both spins together, overlap by at least 0.21 eV. Without it there is none, as they overlap by at least 0.26 eV. The two overlaps come from different k-points, so a change in them needn't all be the coupling's.", "With spin–orbit coupling, Ir's spin density can point many ways within each atom, and r²SCAN has no unique form for that. The run with it takes the locally collinear form, which follows the spin's direction at each point. The gap and Ir's spin can depend strongly on that choice, and on the code. The projected form, which is our DFT code's default and takes only the spin along one axis, tends to give narrower gaps, and the multicollinear form wider ones. None is known to be the most accurate. We haven't tested this form's energies or densities of states against another code."]}, "run_times": {"relaxation_and_ground_state": ["The learned potential PET-OMat, first guess at the structure, which DFT may not use (18 atoms): 11 s on 4 vCPUs (AMD EPYC).", "Our DFT code, r²SCAN single point, 8 runs (18 atoms): from 12 s (48 k-points, spin-polarised) to 19 s (144 k-points, spin-polarised, light settings) on 4 vCPUs (AMD EPYC), summing to 2.1 min.", "Our DFT code, r²SCAN single point, 24 runs (spin-polarised): from 9 s (18 atoms, 196 k-points, light settings) to 28 s (36 atoms, 96 k-points, light settings) on 16 vCPUs (AMD EPYC), summing to 6.2 min.", "Our DFT code, r²SCAN relaxation, 3 runs (18 atoms, 256 k-points, spin-polarised): from 21 s (7 steps) to 29 s (6 steps) on 16 vCPUs (AMD EPYC), summing to 74 s.", "Our DFT code, r²SCAN single point with band energies, 4 runs (18 atoms, 600 k-points, spin-polarised): from 19 s (bands at 21 k-points) to 40 s (bands at 441 k-points) on 16 vCPUs (AMD EPYC), summing to 1.9 min.", "Our DFT code, r²SCAN single point with band energies (18 atoms, 144 k-points, bands at 15 k-points, with the density of states on a finer mesh, spin-polarised): 96 s on 4 vCPUs (Intel Xeon).", "Our DFT code, r²SCAN+SOC single point with band energies (18 atoms, 144 k-points, bands at 15 k-points, with a search for the band edges over many further k-points, with the density of states on a finer mesh): 12 min on 4 vCPUs (Intel Xeon).", "Together these used 3.5 vCPU-hours."]}}